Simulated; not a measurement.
{"formula": "ScPt2", "space_group": "C2/m", "property": "electric field gradients and quadrupole couplings", "method": {"name": "r²SCAN", "program": "dft", "known_error": "These runs use's own PAW data, which differ from the ground state's."}, "notes": ["The gradients are for atoms at rest. Vzz is the tensor's principal value of largest size. A coupling is the size of eQVzz/h, for the isotope's tabulated quadrupole moment Q (Stone, IAEA, INDC(NDS)-0833, 2021). A site's number counts its element's sites in the structure's order.", "Spin–orbit coupling is left out, which can move the gradients at and beside Pt. In our tests it moved some heavy elements' by next to nothing, and Bi's in Bi₂Se₃ by over half."], "caution": "Some of these results are doubtful; see the notes after them.", "values": {"sites": {"Sc": {"Vzz_1e21_V_per_m2": 1.85, "asymmetry": 0.41, "isotope": "45Sc", "quadrupole_coupling_size_MHz": 9.82, "highest_NQR_line_MHz": 2.07}, "Pt1": {"Vzz_1e21_V_per_m2": 17.8, "asymmetry": 0.82, "Vzz_axis": "at 57° to its shortest bond (to Pt)"}, "Pt2": {"Vzz_1e21_V_per_m2": 19.9, "asymmetry": 0.85, "Vzz_axis": "along b"}, "Pt3": {"Vzz_1e21_V_per_m2": 18.3, "asymmetry": 0.23, "Vzz_axis": "towards a neighbouring Sc"}}}, "structure": {"cell": {"a": 8.987, "b": 4.08, "c": 5.584, "beta": 105.59}, "sites": [["Sc", "4i", 0.3539, 0, 0.1971], ["Pt", "2a", 0, 0, 0], ["Pt", "2c", 0, 0, 0.5], ["Pt", "4i", 0.3239, 0, 0.6848]], "relaxed_in": "r²SCAN", "starting_structure": "a calculated one from the Alexandria database"}, "ground_state": {"method": "r²SCAN", "program": "dft", "energy_above_hull_meV_per_atom": 38, "magnetic_order": "none"}, "notes_on_the_results": {"notes": ["By Löwdin's projections in the DFT code, Pt1's d orbitals hold 9.02 electrons, and dxy + dx²−y² − (dxz + dyz)/2 − dz² is −0.06, with z along the axis of Vzz; Pt2's d orbitals hold 9.05 electrons, and dxy + dx²−y² − (dxz + dyz)/2 − dz² is −0.01, with z along the axis of Vzz; Pt3's d orbitals hold 9.04 electrons, and dxy + dx²−y² − (dxz + dyz)/2 − dz² is +0.02, with z along the axis of Vzz. These counts move charge from anions to cations, so they compare only between sites with like neighbours, and to about 0.03 electron. A positive imbalance makes Vzz more positive, but uneven p orbitals, which aren't counted, often outweigh it.", "The gradient at Pt1, Pt2 and Pt3 is what is left of large parts that cancel.", "At Sc, a coarser mesh of k-points may change the gradient by up to a quarter, or by 0.04 × 10²¹ V/m² where it is small.", "We haven't compared a gradient at Pt1, Pt2 and Pt3 with measurement, so the known error doesn't cover it.", "Where the asymmetry is near 1, Vzz's sign and axis say little.", "The remaining notes are on the crystal's structure and ground state.", "The crystal lies 38 meV per atom above another structure of this formula, one from Alexandria in space group I4_1/amd."]}, "run_times": {"this_property": ["r²SCAN single point with electric field gradients (6 atoms, 4,320 k-points): 62 s on 16 vCPUs (Intel Xeon).", "r²SCAN single point with electric field gradients on a coarser k-mesh as a check (6 atoms, 1,944 k-points): 58 s on 4 vCPUs (Intel Xeon).", "r²SCAN single point (6 atoms, 972 k-points): 55 s on 4 vCPUs (Intel Xeon).", "Together these used 24 vCPU-minutes."]}}